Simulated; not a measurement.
{"formula": "Ba2SiTe4", "space_group": "P2_1/m", "property": "electronic permittivity and Born charges", "method": {"name": "HSE06 perturbation theory, with the ions held, on the structure from r²SCAN+rVV10", "program": "dft", "known_error": "In our tests of HSE06 on 19 crystals without moments, the electronic permittivity was typically 2% from the measured one, and at worst 35% too low."}, "notes": ["Those differ slightly, which adds to the error of any difference between the runs, and can by itself fail a check.", "The indices and the reflectance, at normal incidence, hold well below the gap and above the vibrations, and the polarisability is by Clausius and Mossotti's relation. A single permittivity is a mean over directions, and the single index and the reflectance follow from the mean electronic permittivity. The principal indices are listed lowest first, and the birefringence is their spread.", "Tensors have x along a and y in the plane of a and b, and a Born tensor is that of the atom at its site's listed position, with a row for each direction of the field. An element's sites are numbered in the structure's order.", "The structure's stability wasn't tested in HSE06.", "The values leave out spin–orbit coupling.", "The remaining notes are on the crystal's structure and ground state.", "The gap in r²SCAN+rVV10 is typically 20 to 30% too narrow, by our tests.", "With spin–orbit coupling a gap in r²SCAN+rVV10 is usually too narrow, so it needn't be nearer the real one than the gap without."], "caution": "Some of these results are doubtful; see the notes after them.", "values": {"electronic_permittivity": 6.29, "refractive_index": 2.51, "principal_refractive_indices": [2.465, 2.514, 2.546], "birefringence": 0.081, "reflectance_below_the_gap": 0.185, "electronic_polarisability_Å3_per_formula_unit": 39.5, "electronic_permittivity_tensor": [[6.09, 0, -0.07], [0, 6.48, 0], [-0.07, 0, 6.3]], "born_charges_e": [{"site": "Ba1", "mean": 2.55, "tensor": [[2.87, 0, -0.24], [0, 2.5, 0], [-0.01, 0, 2.28]]}, {"site": "Ba2", "mean": 2.97, "tensor": [[2.7, 0, 0.06], [0, 2.75, 0], [-0.16, 0, 3.46]]}, {"site": "Si", "mean": 2.16, "tensor": [[2.1, 0, -0.28], [0, 1.86, 0], [-0.26, 0, 2.53]]}, {"site": "Te1", "mean": -2.19, "tensor": [[-2.65, 0, 0.78], [0, -1.69, 0], [0.82, 0, -2.22]]}, {"site": "Te2", "mean": -2.06, "tensor": [[-1.77, 0, -0.36], [0, -1.52, 0], [-0.51, 0, -2.88]]}, {"site": "Te3", "mean": -1.72, "tensor": [[-1.62, 0.08, 0.02], [-0.07, -1.95, -0.08], [0.06, 0.06, -1.59]]}]}, "structure": {"cell": {"a": 7.491, "b": 7.601, "c": 9.634, "beta": 108.84}, "sites": [["Ba", "2e", 0.2176, 0.25, 0.0497], ["Ba", "2e", 0.2785, 0.25, 0.575], ["Si", "2e", 0.7911, 0.25, 0.2077], ["Te", "2e", 0.5924, 0.25, 0.3738], ["Te", "2e", 0.6257, 0.25, 0.9354], ["Te", "4f", 0.0093, 0.5076, 0.2702]], "relaxed_in": "r²SCAN+rVV10", "starting_structure": "a calculated one from the Materials Project"}, "ground_state": {"method": "r²SCAN+rVV10", "program": "dft", "energy_above_hull_meV_per_atom": 3, "magnetic_order": "none"}, "notes_on_the_results": {"notes": ["The field's k-mesh was a little too coarse. So HSE06's response is corrected by two thirds of the change that r²SCAN shows from that mesh to a converged one, since HSE06's electronic permittivity changed by about that share in our tests. Uncorrected, the mean electronic permittivity is 6.19.", "Where the gap without exact exchange is narrow or closed, as it is here, HSE06's electronic permittivity can be far off.", "The remaining notes are on the crystal's structure and ground state.", "Learned potentials relaxed some other structures of this formula and put them higher, and DFT didn't calculate them, so one may still be lower."]}, "run_times": {"this_property": ["HSE06 single point (14 atoms, 3×3×3 k-mesh): 33 s on 16 vCPUs (AMD EPYC).", "HSE06 DFPT permittivity and Born charges with their ground state (14 atoms, 3×3×3 k-mesh): 20 min on 32 vCPUs (AMD EPYC).", "r²SCAN DFPT permittivity and Born charges with their ground state (14 atoms, 3×3×3 k-mesh): 99 s on 16 vCPUs (AMD EPYC).", "r²SCAN DFPT permittivity and Born charges with their ground state (14 atoms, 54 k-points, 54-point k-mesh for the density and further k-points of its own for the field's response): 2.3 min on 16 vCPUs (AMD EPYC).", "Together these used 12 vCPU-hours."]}}